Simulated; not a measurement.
{"formula": "C10H16O2", "space_group": "P2_1", "property": "spin–orbit splittings at the band edges", "method": {"name": "r²SCAN with spin–orbit coupling", "program": "dft", "known_error": "In our tests on 11 semiconductors with no atom heavier than tellurium, r²SCAN's split-off energies were typically 5% under the measured ones (in Carrier and Wei, arXiv:cond-mat/0403409), while its gaps are usually too narrow, and its spin splittings have had only one test against measurement (Sakano et al., arXiv:1205.3005)."}, "notes": ["The bands, and so the gap, were made self-consistent with spin–orbit coupling, with no atom moved.", "Coordinates of k are in the reciprocal axes of the conventional cell.", "The remaining notes are on the crystal's structure and ground state.", "In a crystal of molecules, the gap in r²SCAN+rVV10 was typically 35 to 45% narrower than by G₀W₀ in our tests."], "caution": "The crystal's structure or ground state is in some doubt; see the notes after the results.", "structure": {"cell": {"a": 8.431, "b": 5.915, "c": 8.703, "beta": 98.35}, "sites": [["C", "2a", 0.038, 0, 0.188], ["C", "2a", 0.1629, 0.2809, 0.3899], ["C", "2a", 0.1831, 0.057, 0.307], ["C", "2a", 0.3041, 0.3575, 0.1796], ["C", "2a", 0.252, 0.0422, 0.8029], ["C", "2a", 0.331, 0.1103, 0.2271], ["C", "2a", 0.3724, 0.6666, 0.7401], ["C", "2a", 0.4528, 0.4925, 0.176], ["C", "2a", 0.3991, 0.9072, 0.7911], ["C", "2a", 0.4887, 0.0742, 0.3337], ["H", "2a", 0.0121, 0.134, 0.1014], ["H", "2a", 0.0405, 0.3105, 0.4129], ["H", "2a", 0.0598, 0.843, 0.1281], ["H", "2a", 0.0669, 0.4756, 0.754], ["H", "2a", 0.2117, 0.7391, 0.3686], ["H", "2a", 0.2445, 0.2833, 0.5002], ["H", "2a", 0.2291, 0.3682, 0.0655], ["H", "2a", 0.1779, 0.9607, 0.8805], ["H", "2a", 0.1775, 0.0517, 0.6893], ["H", "2a", 0.3305, 0.0075, 0.1223], ["H", "2a", 0.2807, 0.2129, 0.8453], ["H", "2a", 0.2611, 0.6565, 0.6587], ["H", "2a", 0.3545, 0.5647, 0.842], ["H", "2a", 0.4369, 0.6671, 0.1375], ["H", "2a", 0.4864, 0.159, 0.4451], ["H", "2a", 0.5046, 0.8942, 0.359], ["O", "2a", 0.2092, 0.8853, 0.4208], ["O", "2a", 0.2048, 0.4547, 0.2889]], "relaxed_in": "r²SCAN+rVV10", "starting_structure": "a measured one from the Crystallography Open Database"}, "values": {"r²SCAN_gap_without_the_coupling_eV": 5.2, "r²SCAN_gap_with_the_coupling_eV": 5.2, "valence_top_at": "near k = (0, 0.33, 0.5)", "conduction_bottom_at": "zone-boundary point k = (0.5, 0, −0.5)", "valence_spin_splitting_meV": 1, "conduction_spin_splitting_meV": 0, "conduction_spin_splitting_coefficient_α_eV_Å": "under 0.05"}, "ground_state": {"method": "r²SCAN+rVV10", "program": "dft", "energy_above_hull_meV_per_atom": 137, "magnetic_order": "none"}, "notes_on_the_results": {"notes": ["Without the coupling, neither edge is a threefold level that lies clear of the other bands, so no split-off energy is given.", "Spins at the valence edge: the band's two branches lie within 1 meV of each other. The edge lies 0.177 Å⁻¹ from the zone-boundary point k = (0, 0.5, 0.5), where time reversal makes them meet, and 16 meV higher than the band there. That is more than the splitting, so the edge has been moved by something else, and no linear coefficient describes it.", "Spins at the conduction edge: the band's two branches lie within 1 meV of each other. Near the zone-boundary point k = (0.5, 0, −0.5) they have no splitting that is linear in k, or one with a coefficient under 0.05 eV Å.", "The remaining notes are on the crystal's structure and ground state.", "The crystal's relaxation moved far from the starting structure.", "Its volume ends 10% smaller and its cell's a ends 6% shorter than in the measured structure from which it began. The calculation leaves out thermal and zero-point expansion.", "Another structure of this formula, in space group C2/c, made of separate C₅H₈O molecules, lies 18 meV per atom below the crystal."]}, "run_times": {"this_property": ["r²SCAN single point, 2 runs (56 atoms): 7 s (24 k-points) and 15 s (100 k-points) on 16 vCPUs (AMD EPYC).", "r²SCAN single point with band energies, 2 runs (56 atoms, 24 k-points): 21 s (bands at 44 k-points) and 23 s (bands at 77 k-points) on 16 vCPUs (AMD EPYC).", "r²SCAN+SOC single point with band energies (56 atoms, 24 k-points, with a search for the band edges over many further k-points): 96 s on 16 vCPUs (AMD EPYC).", "Together these used 43 vCPU-minutes."]}}